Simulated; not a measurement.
{"formula": "Cs2ThBr6", "space_group": "P-3m1", "property": "orbital make-up of the electronic states", "method": {"name": "r²SCAN+rVV10, with Löwdin's projections of the states", "program": "our DFT code", "known_error": "In our tests on 61 crystals, our DFT code and VASP agreed within 0.05 eV on a centre and 1 point on a share nine times in ten, but another choice of orbitals often changes a share by 10 to 60% of itself, and typically moves a centre by 0.1 eV, or by 0.3 for an early metal's d and 0.7 for a metal's p."}, "notes": ["Our DFT code projects the states on free atoms' orbitals, made orthogonal by Löwdin's method, and our own script averages over energy, so counts and shares are approximate.", "A shell's centre is the mean energy of the middle 80% of its filled states, over all its element's atoms, and its marks are the means around their 10% and 90% points. Its count includes its share of the bonds, so a formally empty shell has one too.", "Energies are from the valence-band top, and states are counted down to −12 eV, or −17 for Cs 5p, Th 6d and Br 4p. A shell may have gaps between its marks, so its centre is a mean and needn't be a level. Weight in a distant band can pull a mark far out, and the centre too.", "The shares of the highest filled and the lowest empty state are means over any states that are degenerate with them. Those within 0.3 eV can differ, since a flatter band nearby can outweigh that state.", "In reality the 5f states of Th are much changed by spin–orbit coupling and by correlation, which are left out, so their figures are only a rough guide.", "The rest of the states lies in shells that aren't named, such as most elements' outer s, or in no orbital, as between the atoms. Most metals' empty p shells aren't projected on, so their neighbours' counts and shares take in part of that weight.", "The empty d shell of Cs isn't projected on, so the other atoms' shares take in part of that weight.", "The d shell of Th is wide enough to take in part of the neighbours' states, so its weight in the filled states can be too high.", "The f shell of Th is empty in the free atom, so its count is mixed in from other states, and its weight in the filled states depends much on the projection.", "r²SCAN puts the empty f levels of Th too low, so their share of the lowest empty states can be too high.", "These states are calculated without spin–orbit coupling, which would split Br 4p, Cs 5p, Th 5f and Th 6d.", "The remaining notes are on the crystal's structure and ground state.", "The gap of a halide in r²SCAN+rVV10 is typically 25 to 35% too narrow, by our tests."], "caution": "The crystal's structure or ground state is in some doubt; see the notes after the results.", "values": {"filled_shells": {"Cs 5p": {"electrons_per_atom": 6.0, "centre_eV": -6.52, "lower_mark_eV": -6.6, "upper_mark_eV": -6.5}, "Th 6d": {"electrons_per_atom": 2.2, "centre_eV": null, "lower_mark_eV": null, "upper_mark_eV": -1.1}, "Th 5f": {"electrons_per_atom": 0.6, "centre_eV": -0.75, "lower_mark_eV": -1.3, "upper_mark_eV": -0.4}, "Br 4p": {"electrons_per_atom": 5.5, "centre_eV": -1.1, "lower_mark_eV": -2.2, "upper_mark_eV": -0.3}}, "shares_within_0.3_eV_of_the_valence_band_top_percent": {"Br 4p": 98, "Th 5f": 1, "the rest": 1}, "shares_within_0.3_eV_of_the_conduction_band_bottom_percent": {"Th 5f": 94, "Br 4p": 3, "Th 6d": 1, "the rest": 2}, "shares_of_the_highest_filled_state_percent": {"Br 4p": 100}, "shares_of_the_lowest_empty_state_percent": {"Th 5f": 97, "the rest": 3}}, "structure": {"cell": {"a": 7.869, "c": 6.312}, "sites": [["Cs", "2d", "1/3", "2/3", 0.2543], ["Th", "1a", 0, 0, 0], ["Br", "6i", 0.1728, 0.8272, 0.7506]], "relaxed_in": "r²SCAN+rVV10", "starting_structure": "a calculated one from the Alexandria database"}, "ground_state": {"method": "r²SCAN+rVV10", "program": "our DFT code", "energy_above_hull_meV_per_atom": 0, "magnetic_order": "none"}, "notes_on_the_results": {"notes": ["Part of Th 6d lies far down, among the s bands, which pull its lower mark down to −13.4 eV, and can pull its centre too, which comes out at −3.15 eV, so neither is given as a value.", "The highest energy at which Cs 5p holds most of the states is −6.44 eV, and the next band begins 3.75 eV above that.", "The remaining notes are on the crystal's structure and ground state.", "Learned potentials relaxed some other structures of this formula and put them higher, and DFT didn't calculate them, so one may still be lower."]}, "run_times": {"this_property": ["Our DFT code, r²SCAN+rVV10 single point with density of states (9 atoms, 4×4×4 k-mesh, 576-point k-mesh for the density of states): 19 s on 16 vCPUs (Intel Xeon)."]}}